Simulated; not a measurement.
{"formula": "SrAlGeH", "space_group": "P3m1", "property": "phonon spectrum", "method": {"name": "harmonic phonons by finite displacements in r²SCAN", "program": "Our DFT code for the forces and phonopy 4.13 for the interpolation, with our own scripts for the force constants and sums", "known_error": "In our tests of r²SCAN on insulators without moments, the highest optical frequency at Γ, without any longitudinal shift, was typically 1.3% from the measured one (91 crystals) and the entropy at 298 K 1.2% (62), with nine in ten within about 6 and 4%, but one soft polar mode was 30% too low."}, "notes": ["The force constants are from frozen waves at 13 distinct wavevectors, on a superlattice that is at least 16 Å across.", "The LO–TO splitting is from Born charges and ε∞ found by perturbation theory in our DFT code with r²SCAN.", "The optical frequencies at Γ are without the shift of the longitudinal modes.", "The sums over the modes are given whether or not the crystal survives to each temperature, and leave out anharmonicity and thermal expansion.", "An instability between the calculated wavevectors could be missed, as could a weak one to a uniform strain.", "The Debye temperature is that of a Debye spectrum with the same mean frequency, and can lie far from the usual one, which rests on the sound waves.", "The dispersion's lines are in the reciprocal axes of the conventional cell, and run from Γ up to the wave that doubles the primitive cell. A point with * is interpolated, which is least sure for the lowest branches, and can make a real mode imaginary. At ζ = 0 the longitudinal modes have their shift for that direction."], "values": {"has_imaginary_modes": false, "highest_frequency_cm-1": 1386, "optical_frequencies_at_gamma_cm-1": [121, 126, 126, 237, 347, 347, 825, 825, 1303], "highest_longitudinal_frequency_at_gamma_cm-1": 1375, "frequencies_at_zone_boundary_cm-1": {"L": [81, 84, 109, 115, 132, 180, 276, 325, 340, 841, 866, 1305], "M": [91, 95, 100, 120, 138, 182, 269, 327, 337, 838, 897, 1317], "A": [92, 92, 92, 92, 110, 135, 233, 348, 348, 851, 851, 1386]}, "dispersion_cm-1": {"(ζ, 0, 0)": {"ζ = 0": [0, 0, 0, 121, 126, 135, 237, 347, 363, 825, 883, 1303], "ζ = 1/8*": [35, 38, 66, 118, 126, 139, 239, 343, 360, 827, 890, 1305], "ζ = 1/4": [64, 67, 108, 119, 127, 150, 246, 333, 353, 832, 899, 1310], "ζ = 3/8*": [84, 86, 103, 125, 135, 172, 260, 328, 343, 837, 899, 1315], "ζ = 1/2": [91, 95, 100, 120, 138, 182, 269, 327, 337, 838, 897, 1317]}, "(ζ, ζ, 0)": {"ζ = 0": [0, 0, 0, 121, 126, 135, 237, 347, 363, 825, 883, 1303], "ζ = 1/6*": [61, 92, 108, 117, 139, 151, 248, 334, 345, 834, 898, 1312], "ζ = 1/4": [76, 95, 115, 130, 151, 171, 261, 324, 328, 838, 887, 1316], "ζ = 1/3*": [77, 90, 118, 136, 158, 177, 265, 314, 324, 838, 878, 1317], "ζ = 1/2": [91, 95, 100, 120, 138, 182, 269, 327, 337, 838, 897, 1317]}, "(0, 0, ζ)": {"ζ = 0": [0, 0, 0, 126, 126, 154, 238, 347, 347, 825, 825, 1375], "ζ = 1/8*": [27, 27, 35, 124, 124, 153, 237, 347, 347, 829, 829, 1377], "ζ = 1/4": [52, 52, 68, 118, 118, 149, 236, 348, 348, 839, 839, 1381], "ζ = 3/8*": [74, 74, 96, 107, 107, 142, 234, 348, 348, 848, 848, 1384], "ζ = 1/2": [92, 92, 92, 92, 110, 135, 233, 348, 348, 851, 851, 1386]}}, "density_of_states": {"bin_width_cm-1": 100, "percent_of_modes": [18, 32, 8, 17, 0, 0, 0, 0, 17, 0, 0, 0, 0, 8]}, "mean_frequency_cm-1": 387, "mean_frequency_by_element_cm-1": {"Sr": 109, "Al": 286, "Ge": 153, "H": 1000}, "debye_temperature_of_the_mean_frequency_K": 743, "widest_gap_cm-1": 462, "branch_groups": [{"branches": 6, "range_cm-1": [0, 183], "kinetic_energy_percent": {"Sr": 49, "Ge": 42}}, {"branches": 1, "range_cm-1": [233, 276], "kinetic_energy_percent": {"Al": 80, "Ge": 13}}, {"branches": 2, "range_cm-1": [314, 363], "kinetic_energy_percent": {"Al": 82, "Ge": 17}}, {"branches": 2, "range_cm-1": [825, 901], "kinetic_energy_percent": {"H": 99}}, {"branches": 1, "range_cm-1": [1297, 1386], "kinetic_energy_percent": {"H": 98}}], "zero_point_energy_meV_per_atom": 72.0, "vibrational_free_energy_meV_per_atom": {"50 K": 72, "100 K": 69, "200 K": 54, "298 K": 32, "600 K": -72, "1000 K": -263}, "vibrational_entropy_J_per_K_mol_atoms": {"50 K": 2.7, "100 K": 8.7, "200 K": 18.4, "298 K": 25.3, "600 K": 39.7, "1000 K": 51.5}, "isochoric_heat_capacity_J_per_K_mol_atoms": {"50 K": 5.8, "100 K": 11.5, "200 K": 16.3, "298 K": 18.6, "600 K": 22.3, "1000 K": 23.8}, "isochoric_specific_heat_at_298_K_J_per_g_K": 0.396, "mean_on_site_force_constant_N_per_m": {"Sr": 71, "Al": 155, "Ge": 129, "H": 63}, "rms_displacement_along_one_axis_at_298_K_Å": {"Sr": 0.097, "Al": 0.088, "Ge": 0.091, "H": 0.151}, "rms_displacement_along_one_axis_at_0_K_Å": {"Sr": 0.044, "Al": 0.052, "Ge": 0.044, "H": 0.135}, "rms_displacement_by_axis_at_298_K_Å": {"Sr": {"c": 0.103, "perpendicular to c": 0.094}, "Al": {"c": 0.093, "perpendicular to c": 0.085}, "Ge": {"c": 0.112, "perpendicular to c": 0.079}, "H": {"c": 0.138, "perpendicular to c": 0.156}}}, "measured": ["The measured highest infrared-active phonon that isn't an LO mode is about 1250 cm⁻¹, by infrared and inelastic neutron spectroscopy (Kranak et al., Solid State Sciences, 2009).", "A measured frequency includes anharmonicity, which a harmonic one leaves out, and a mode that the measurement doesn't see can lie higher.", "Measured: highest zone-centre phonon 1220 cm⁻¹ (powder, FT-IR absorption in a KBr pellet)."], "structure": {"cell": {"a": 4.24, "c": 4.99}, "sites": [["Sr", "1a", 0, 0, 0], ["Al", "1b", "1/3", "2/3", 0.4578], ["Ge", "1c", "2/3", "1/3", 0.5601], ["H", "1b", "1/3", "2/3", 0.1111]], "relaxed_in": "r²SCAN", "starting_structure": "a calculated one from the Materials Project"}, "ground_state": {"method": "r²SCAN", "program": "our DFT code", "energy_above_hull_meV_per_atom": 0, "magnetic_order": "none"}, "repeats": [{"of": "harmonic phonons", "report": ["VASP repeated the harmonic phonons with r²SCAN, on our DFT code's structure, at all its wavevectors. The Born charges and ε∞ are our DFT code's.", "Stability of the harmonic phonons in r²SCAN: no mode is imaginary at the wavevectors that were calculated, and the interpolation finds none between them, though it can miss a weak instability to a uniform strain.", "At Γ the optical modes are at 121, 126 (×2), 237, 348 (×2), 826 (×2) and 1302 cm⁻¹. That is without the field of a longitudinal wave, with which the highest is 1375 cm⁻¹. The whole spectrum's top is 1385 cm⁻¹.", "On the zone's boundary, where a wave doubles the cell, the lowest mode at each point is 81 cm⁻¹ at L, 91 cm⁻¹ at M and 92 cm⁻¹ at A. The softest has 54% of its kinetic energy on Sr and 40% on Ge, and moves the atoms mostly along c.", "Branches, with each element's share of their kinetic energy: 6 from 0 to 183 cm⁻¹ (49% Sr, 42% Ge); 1 from 233 to 276 cm⁻¹ (80% Al, 13% Ge); 2 from 315 to 363 cm⁻¹ (82% Al, 17% Ge); 2 from 826 to 902 cm⁻¹ (99% H); 1 from 1296 to 1385 cm⁻¹ (98% H). The widest gap between them spans 463 cm⁻¹. The lowest gap runs from 183 to 233 cm⁻¹, and the frequency of its upper edge is 1.28 times that of its lower edge.", "The mean frequency is 387 cm⁻¹. By element it is 109 for Sr, 286 for Al, 154 for Ge and 1000 for H. At 298 K the root-mean-square displacement along one axis, averaged over all directions, is 0.097 Å for Sr, 0.088 Å for Al, 0.091 Å for Ge and 0.151 Å for H.", "The zero-point energy is 72.0 meV per atom, and the vibrational free energy, with it, is 32 meV per atom at 298 K, −72 at 600 K and −263 at 1000 K. At 298 K the entropy is 25.3 and the heat capacity at constant volume 18.6 J/(K·mol of atoms), which is 75% of 3R. These leave out anharmonicity and thermal expansion.", "For this check both codes moved the atoms by about 0.025 Å, and not the first run's 0.003, so our test by energy that the electrons kept their state is looser. VASP's energy at rest isn't tested, since the codes' energies can't be compared.", "VASP repeated the forces on our DFT code's structure."], "run_times": {"this_calculation": ["Our DFT code, r²SCAN single point, 28 runs: from 18 s (4 atoms, 8×8×8 k-mesh) to 50 s (8 atoms, 256 k-points) on 4 vCPUs (AMD EPYC), summing to 16 min.", "Our DFT code, r²SCAN single point, 68 runs (16 atoms, 128 k-points): 10 to 29 s each on 16 vCPUs (AMD EPYC), summing to 22 min.", "phonopy, phonon spectrum and thermal properties from given force constants (4 atoms): 3 s on 4 vCPUs (AMD EPYC)."]}}], "notes_on_the_results": {"notes": ["The zone's boundary is listed only where a wave doubles the cell. The softest mode there has 54% of its kinetic energy on Sr and 41% on Ge, and moves the atoms mostly along c.", "The remaining notes are on the crystal's structure and ground state.", "At its size, the gap in r²SCAN is typically 20 to 40% too narrow, by our tests, and can be under half the real one."]}, "run_times": {"this_property": ["Our DFT code, r²SCAN single point, 29 runs: from 12 s (4 atoms, 8×8×8 k-mesh) to 47 s (8 atoms, 256 k-points) on 4 vCPUs (AMD EPYC), summing to 14 min.", "Our DFT code, r²SCAN single point, 68 runs (16 atoms, 128 k-points): 9 to 32 s each on 16 vCPUs (AMD EPYC), summing to 23 min.", "Our DFT code, r²SCAN DFPT permittivity and Born charges with their ground state (4 atoms, 243 k-points, 10×10×10 k-mesh for the density and further k-points of its own for the field's response): 41 s on 4 vCPUs (AMD EPYC).", "phonopy, phonon spectrum and thermal properties from given force constants (4 atoms): 3 s on 4 vCPUs (AMD EPYC).", "phonopy, phonon density of states from given force constants (4 atoms): 2 s on 4 vCPUs (AMD EPYC).", "phonopy, phonon dispersion from given force constants (4 atoms): 2 s on 4 vCPUs (AMD EPYC).", "Together these used 7.2 vCPU-hours."]}}